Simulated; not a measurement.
{"formula": "Ba2CaCuMo2F14", "space_group": "C2/c", "property": "Bader charges", "method": {"name": "r²SCAN+U (U = 2.7 eV on Mo), with Bader's analysis of the density", "program": "our DFT code", "known_error": "In our tests on over 100 crystals, our DFT code's and VASP's mean charges of an element differed by 0.01 e in the median, and by about 0.3 e at most, in perchlorates, where our DFT code's match a calculation with all the electrons."}, "notes": ["Sites are numbered by element in the order of the structure's list, and are given only where an element's atoms differ by 0.05 e or more.", "A Bader charge is not an oxidation state: in a salt it's usually smaller, and in an alloy it also counts how the atoms share the space.", "Our own script averages the atoms' charges, and gives any maximum of the density on a bond between two like atoms of a non-metal or metalloid to those atoms.", "The remaining notes are on the crystal's structure and ground state.", "The gap in r²SCAN+U may be too narrow, but a U on Mo or W can also open a gap in a crystal that is really a metal.", "r²SCAN+U can choose the wrong magnetic order, or give one to a crystal that really has none."], "caution": "The crystal's structure or ground state is in some doubt; see the notes after the results.", "values": {"mean_charges_e": {"Ba": 1.77, "Ca": 1.7, "Cu": 1.39, "Mo": 2.16, "F": -0.78}, "charges_of_unlike_sites_e": {"F1": -0.79, "F2": -0.77, "F3": -0.74, "F4": -0.79, "F5": -0.79, "F6": -0.79, "F7": -0.78}, "mean_basin_volumes_Å3": {"Ba": 23.7, "Ca": 11.4, "Cu": 9.6, "Mo": 12.5, "F": 13.9}}, "structure": {"cell": {"a": 14.027, "b": 5.423, "c": 15.175, "beta": 90.23}, "sites": [["Ba", "8f", 0.1857, 0.4198, 0.1231], ["Ca", "4e", 0, 0.9238, 0.25], ["Cu", "4a", 0, 0, 0], ["Mo", "8f", 0.1211, 0.4724, 0.3759], ["F", "8f", 0.0142, 0.4135, 0.6584], ["F", "8f", 0.0424, 0.0782, 0.1147], ["F", "8f", 0.0834, 0.2855, 0.4902], ["F", "8f", 0.1205, 0.1969, 0.2818], ["F", "8f", 0.1415, 0.2298, 0.9589], ["F", "8f", 0.1633, 0.2992, 0.7749], ["F", "8f", 0.2403, 0.1068, 0.5974]], "relaxed_in": "r²SCAN+U (U = 2.7 eV on Mo)", "starting_structure": "a calculated one from the Materials Project"}, "ground_state": {"method": "r²SCAN+U", "program": "our DFT code", "energy_above_hull_meV_per_atom": 10, "magnetic_order": "ferrimagnetic", "kind_of_order_is_decided_in_this_method": false}, "notes_on_the_results": {"notes": ["The remaining notes are on the crystal's structure and ground state.", "The magnetic order is undecided, since the lowest states are too close to rank with confidence."]}, "run_times": {"this_property": ["Our DFT code, r²SCAN+U single point with Bader charges (40 atoms, 80 k-points, spin-polarised): 1.9 min on 16 vCPUs (AMD EPYC)."]}}